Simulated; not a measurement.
{"formula": "K2LiTl3Cl6", "space_group": "C2/m", "property": "spin–orbit splittings at the band edges", "method": {"name": "r²SCAN with spin–orbit coupling", "program": "dft", "known_error": "In our tests on 11 semiconductors with no atom heavier than tellurium, r²SCAN's split-off energies were typically 5% under the measured ones (in Carrier and Wei, arXiv:cond-mat/0403409), while its gaps are usually too narrow, and its spin splittings have had only one test against measurement (Sakano et al., arXiv:1205.3005)."}, "notes": ["The bands, and so the gap, were made self-consistent with spin–orbit coupling, with no atom moved.", "The crystal has an inversion, which with time reversal keeps every level twofold, so no band's spins are split.", "Coordinates of k are in the reciprocal axes of the conventional cell.", "The remaining notes are on the crystal's structure and ground state.", "Without spin–orbit coupling, the gap in r²SCAN+rVV10 of a halide of Tl or Pb is typically about 10% too narrow.", "With spin–orbit coupling a gap in r²SCAN+rVV10 is usually too narrow, so it needn't be nearer the real one than the gap without."], "values": {"r²SCAN_gap_without_the_coupling_eV": 3.68, "r²SCAN_gap_with_the_coupling_eV": 3.48, "valence_top_at": "zone-boundary point k = (0, 0, 0.5)", "conduction_bottom_at": "zone-boundary point k = (0, 1, 0)", "valence_spin_splitting_meV": 0, "valence_spin_splitting_coefficient_α_eV_Å": 0, "conduction_spin_splitting_meV": 0, "conduction_spin_splitting_coefficient_α_eV_Å": 0}, "structure": {"cell": {"a": 7.496, "b": 12.65, "c": 7.587, "beta": 108.63}, "sites": [["K", "4g", 0, 0.3369, 0], ["Li", "2a", 0, 0, 0], ["Tl", "2d", 0, 0.5, 0.5], ["Tl", "4h", 0, 0.1773, 0.5], ["Cl", "4i", 0.2245, 0, 0.7509], ["Cl", "8j", 0.2127, 0.1454, 0.2092]], "relaxed_in": "r²SCAN+rVV10", "starting_structure": "a calculated one from the Alexandria database"}, "ground_state": {"method": "r²SCAN+rVV10", "program": "dft", "energy_above_hull_meV_per_atom": 48, "magnetic_order": "none"}, "notes_on_the_results": {"notes": ["Without the coupling, neither edge is a threefold level that lies clear of the other bands, so no split-off energy is given."]}, "run_times": {"this_property": ["r²SCAN single point, 2 runs (12 atoms): 13 s (3×3×3 k-mesh) and 31 s (5×5×5 k-mesh) on 4 vCPUs (Intel Xeon).", "r²SCAN single point with band energies (12 atoms, 3×3×3 k-mesh, bands at 78 k-points): 13 s on 16 vCPUs (Intel Xeon).", "r²SCAN single point with band energies (12 atoms, 3×3×3 k-mesh, bands at 37 k-points): 20 s on 4 vCPUs (Intel Xeon).", "r²SCAN+SOC single point with band energies (12 atoms, 3×3×3 k-mesh, with a search for the band edges over many further k-points): 12 s on 16 vCPUs (Intel Xeon).", "Together these used 11 vCPU-minutes."]}}